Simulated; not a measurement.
{"formula": "LiLaSb2", "space_group": "P4/nmm", "property": "orbital make-up of the electronic states", "method": {"name": "r²SCAN+rVV10, with Löwdin's projections of the states", "program": "our DFT code", "known_error": "In our tests on 61 crystals, our DFT code and VASP agreed within 0.05 eV on a centre and 1 point on a share nine times in ten, but another choice of orbitals often changes a share by 10 to 60% of itself, and typically moves a centre by 0.1 eV, or by 0.3 for an early metal's d and 0.7 for a metal's p."}, "notes": ["Our DFT code projects the states on free atoms' orbitals, made orthogonal by Löwdin's method, and our own script averages over energy, so counts and shares are approximate.", "A shell's centre is the mean energy of the middle 80% of its filled states, over all its element's atoms, and its marks are the means around their 10% and 90% points. Its count includes its share of the bonds, so a formally empty shell has one too.", "Energies are from the Fermi level, and states are counted down to −12 eV, or −17 for La 5d, Sb 5s and Sb 5p. A shell may have gaps between its marks, so its centre is a mean and needn't be a level. Weight in a distant band can pull a mark far out, and the centre too.", "Densities of states are of both spins, and are converged to about 5%, except beside narrow peaks and in dips. Those at the Fermi level are averaged over about 0.1 eV, so beside a steep edge they take in its tail.", "The rest of the states lies in shells that aren't named, such as most elements' outer s, or in no orbital, as between the atoms. Most metals' empty p shells aren't projected on, so their neighbours' counts and shares take in part of that weight.", "The d shell of La is wide enough to take in part of the neighbours' states, so its weight in the filled states and at the Fermi level can be too high.", "The f shell of La is empty in the free atom, so its count is mixed in from other states, and its weight in the filled states and at the Fermi level depends much on the projection.", "These states are calculated without spin–orbit coupling, which would split Sb 5p."], "values": {"filled_shells": {"La 5d": {"electrons_per_atom": 2.1, "centre_eV": -2.06, "lower_mark_eV": null, "upper_mark_eV": -0.6}, "La 4f": {"electrons_per_atom": 0.2, "centre_eV": -1.05, "lower_mark_eV": -4.1, "upper_mark_eV": -0.3}, "Sb 5s": {"electrons_per_atom": 1.6, "centre_eV": -8.65, "lower_mark_eV": -10.6, "upper_mark_eV": -6.0}, "Sb 5p": {"electrons_per_atom": 3.8, "centre_eV": -1.87, "lower_mark_eV": -4.8, "upper_mark_eV": -0.6}}, "states_at_the_fermi_level_per_eV_per_atom": 0.2, "mean_states_per_eV_per_atom_in_ranges_from_the_fermi_level": {"−1.5 to 0 eV": 0.78, "−0.3 to 0 eV": 0.33, "0 to 0.3 eV": 0.13, "0 to 1.5 eV": 0.15}, "shares_at_the_fermi_level_percent": {"Sb 5p": 69, "La 5d": 18, "La 4f": 6, "Sb 5s": 5, "the rest": 3}, "states_at_the_fermi_level_per_eV_per_atom_of_its_element": {"La 5d": 0.14, "La 4f": 0.047, "Sb 5s": 0.019, "Sb 5p": 0.27}}, "structure": {"origin_choice": 2, "cell": {"a": 4.35, "c": 11.205}, "sites": [["Li", "2a", 0.75, 0.25, 0], ["La", "2c", 0.25, 0.25, 0.2629], ["Sb", "2b", 0.75, 0.25, 0.5], ["Sb", "2c", 0.25, 0.25, 0.8422]], "relaxed_in": "r²SCAN+rVV10", "starting_structure": "a calculated one from the Open Quantum Materials Database"}, "ground_state": {"method": "r²SCAN+rVV10", "program": "our DFT code", "energy_above_hull_meV_per_atom": 0, "magnetic_order": "none"}, "notes_on_the_results": {"notes": ["Part of La 5d lies far down, among the s bands, which pull its lower mark down to −7.5 eV, so that isn't given as a value.", "Within 1.5 eV of the Fermi level the density of states, per eV and atom and averaged over about 0.1 eV, is highest (1.11) at −0.85 eV. It stays above half of that from −2.58 to −0.43 eV, which reaches beyond those 1.5 eV. Within 1.5 eV of the Fermi level it is lowest (0.12) at +0.70 eV."]}, "run_times": {"this_property": ["Our DFT code, r²SCAN+rVV10 single point with density of states (8 atoms, 256 k-points, 1,350-point k-mesh for the density of states): 25 s on 16 vCPUs (Intel Xeon)."]}}